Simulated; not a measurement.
{"formula": "Ca2Al2O5", "space_group": "Ima2", "property": "point defect", "of": {"defect": "Ca vacancy"}, "method": {"name": "r²SCAN supercell at one k-point, searched from several starting structures in PBEsol, corrected for its size, and set against HSE06's band edges, with the energies of the states that are stable or nearly so from a larger supercell of 216 atoms", "program": "VASP 6.6.1, with our DFT code for the band edges and the permittivity, and pydefect 0.10.1 for the correction", "known_error": "This sort of defect wasn't checked systematically, but donors' levels deeper than 0.1 eV were 0.4 eV from measured ones on average, and anion vacancies' 0.6 eV, and localised holes were up to 0.8 eV too deep; formation energies were 0.5 eV off for Schottky and Frenkel pairs, nearly all in halides, and a like calculation of neutral oxygen vacancies was 0.8 eV off; those tests had no larger supercell."}, "notes": ["Charges from +2 to −2 were calculated, in a supercell of 90 atoms whose images lie 11.0 Å apart. There, at one mean-value k-point, away from Γ, VASP relaxed 51 defect structures with PBEsol, and then, with r²SCAN, the best at each charge that the defect held. A relaxation stops, often at its first step in the second functional, once it is predicted to gain under 4 meV more in the first or 8 meV in the second, and that gain is counted. One that runs out of steps may have up to 50 meV left. The size correction (after Kumagai and Oba) uses a static permittivity of 9.8 to 14.3 by axis.", "At a charge of 0 or above, the vacancy's holes can bond the anions around it in many ways. So further starting structures brought those anions together, or moved one towards the empty site. The most promising new structures, if any, were also relaxed in r²SCAN, and count where it finds them clearly lower. A still lower one isn't ruled out.", "The remaining notes are on the crystal's structure and ground state.", "The measured crystal that matches it was made under high pressure, and may be only metastable at normal pressure.", "The gap in r²SCAN is typically 20 to 30% too narrow, by our tests."], "caution": "Some of these results are doubtful; see the notes after them.", "structure": {"cell": {"a": 14.374, "b": 5.404, "c": 5.228}, "sites": [["Ca", "8c", 0.1074, 0.0245, 0], ["Al", "4a", 0, 0, 0.4936], ["Al", "4b", 0.25, 0.5744, 0.0427], ["O", "4b", 0.25, 0.6365, 0.3791], ["O", "8c", 0.0104, 0.7477, 0.2447], ["O", "8c", 0.1412, 0.0562, 0.4792]], "relaxed_in": "r²SCAN", "starting_structure": "a measured one from the Crystallography Open Database"}, "values": {"host_band_gap_eV": 5.3, "stable_charges": [0, -1, -2], "further_charges_may_be_stable": true, "transition_levels": [{"charges": "0/-1", "above_valence_band_eV": null, "below_conduction_band_eV": null}, {"charges": "-1/-2", "above_valence_band_eV": 1.43, "below_conduction_band_eV": 3.87, "kind": "hole localised at the defect"}], "formation_energy_with_fermi_level_at_valence_band_top_eV": {"0": null, "-1": 4.23, "-2": 5.66}, "formation_energy_with_fermi_level_in_mid_gap_eV": 0.36, "growth_for_these_energies": {"favours_the_defect": "most", "chemical_potentials_from_elements_at_0_K_eV": {"Ca": -5.37}, "in_equilibrium_with": ["O₂ gas at 1000 K and 1 bar", "solid Ca₅Al₆O₁₄ from the Materials Project"]}, "opposite_growth": {"chemical_potentials_from_elements_at_0_K_eV": {"Ca": -0.88}, "in_equilibrium_with": ["solid CaO from the Materials Project", "solid CaAl₂ from the Materials Project"], "adds_to_formation_energy_eV": 4.5}, "unpaired_electrons": {"-1": 1, "-2": 0}, "capture_of_a_carrier": {"charge_before": -1, "captures": "electron", "zero_phonon_line_eV": 3.87, "relaxation_energy_eV": 1.14, "mean_phonon_energy_meV": 67, "huang_rhys_factor": 16.9, "classical_barrier_to_nonradiative_capture_eV": 1.64, "emission_peak_if_radiative_eV": 2.73, "emission_width_at_300_K_eV": 0.7}}, "ground_state": {"method": "r²SCAN", "program": "our DFT code", "energy_above_hull_meV_per_atom": 0, "magnetic_order": "none"}, "notes_on_the_results": {"notes": ["Aligned by the mean electrostatic potential, HSE06's valence-band top lies 0.80 eV below r²SCAN's, and its conduction-band bottom 0.18 eV above r²SCAN's, whose gap is 4.33 eV with the supercell's settings. Unless it is said below, a deep level stays put while those edges move, so its depth changes by that edge's shift.", "With r²SCAN, VASP also relaxed the states that are stable or nearly so in a larger supercell, of 216 atoms whose images lie 14.4 Å apart, and corrected them likewise. That changed their energies by −0.03 eV at −1 with the hole trapped and 0.00 eV at −2. The results include those changes, while the structures, the relaxation that follows a capture and any other state's energy are the first cell's. Counting from the valence-band top, the first cell alone gave (0/−1) not settled; (−1/−2) at 1.41 eV.", "The level (0/−1) isn't given: a further hole may well be held like the one before it, but this method can't show how deeply. At the level (−1/−2) the hole is localised on a single O (one with 2 Al and 3 Ca neighbours). Its energy is taken from the orbital that it empties, in the distorted cell with that orbital filled, since r²SCAN would spread it out, and moves with the valence-band top from r²SCAN to HSE06. It isn't known whether the defect can turn positive.", "At a charge of −2, its 8 nearest O (at first 2.32 to 2.77 Å away) move about 0.1 Å outwards. At a charge of −1 the defect has the localised hole. 58% of its orbital is on one O, with 28% in all on two more O nearby. The first O's 2 bonds to Al, of 1.86 Å, lengthen by 0.07 Å, and its 3 bonds to Ca, of 2.38 Å, lengthen by between 0.07 and 0.18 Å.", "At a charge of 0 it or the atoms near it can rearrange, but the best such structure that was found misses being stable by 0.61 eV where it comes nearest: its 8 nearest O (at first 2.32 to 2.77 Å away) move by up to 0.2 Å outwards and 0.5 Å inwards.", "At a charge of −1 the defect can capture an electron from the conduction-band bottom, which frees 3.87 eV. The atoms then move, by 1.7 amu^½ Å in mass-weighted distance, and give 1.14 eV to phonons, so the emission peaks at 2.73 eV. Of that relaxation, 0.39 eV is the correction for the cell's size, mostly for the ions' polarisation beyond it. The motion and its forces are only those within the cell. By the forces that set off that motion, the phonons' mean energy is 67 meV, and so the Huang–Rhys factor is 17. That makes the band 0.65 eV wide at half its height in the cold, and 0.70 eV at 300 K. The two states' parabolas cross 1.6 eV up, which is the classical barrier to capture without light. Any error in HSE06's gap passes into these energies. Stiff modes rule the phonons' mean energy, so the Huang–Rhys factor is a lower bound. The electron is taken from its band's edge, though by this method it first traps itself in this crystal, by perhaps 0.49 eV, which would lower the zero-phonon line by as much. In our tests in GaN, this method's emission peaks were 0.15 to 0.9 eV too low.", "These further numbers aren't settled. By r²SCAN's own states, at +2, +1, 0, −1 and −2, without the trapped one, (0/−2) lies 0.48 eV above the valence-band top, and the metastable (0/−1) lies 0.62 eV above the valence-band top. A carrier in a wide orbital is counted from its band edge there, and moves with it from r²SCAN to HSE06. The energy of so spread a hole depends on the cell. At its one k-point, the perfect crystal's highest filled level lies 0.29 eV below the valence-band top.", "By this method a hole also traps itself in the perfect crystal, by 0.44 eV, so no more than the rest of its depth binds it to the defect.", "These numbers aren't settled, and are only for information. With the Fermi level at the valence-band top, the formation energy came out at 4.09 eV or less at a charge of 0. A bound isn't a run's energy, but that of the next charge with a weakly bound carrier added.", "With the Fermi level at the valence-band top, the formation energy is 5.15 eV at a charge of +2 and 4.85 eV at +1. By these runs those charges are never stable, and in a larger cell the defect may not keep them.", "O₂ is taken as no richer than at 1000 K and 1 bar, and all else is at 0 K. With the Fermi level less than 2.47 eV below the conduction-band bottom its energy is below zero, so it would form until it had pushed the Fermi level back.", "HSE06 often makes so wide a gap too narrow, by a few tenths of an eV or, in the widest, by over 2 eV, so levels may lie further from one edge or both than is given, and one just inside the true gap may be missed. The edges' error also passes into the formation energies of charged states, and of those with a shallow or localised carrier."]}, "run_times": {"this_property": ["Our DFT code, r²SCAN single point (18 atoms, 72 k-points): 12 s on 4 vCPUs (AMD EPYC).", "Our DFT code, HSE06 single point with band energies (18 atoms, 32 k-points, bands at 2 k-points): 44 s on 16 vCPUs (AMD EPYC).", "Our DFT code, r²SCAN single point with band energies (18 atoms, 128 k-points, bands at 4 k-points): 16 s on 4 vCPUs (AMD EPYC).", "Our DFT code, r²SCAN DFPT Γ-point phonons, permittivity and Born charges with their ground state (18 atoms, 72 k-points, further k-points of its own for the field's response): 36 s on 16 vCPUs (AMD EPYC).", "pydefect, finite-size charge corrections, 44 runs: 2 to 6 s each on 4 vCPUs, summing to 2.2 min.", "Its runs, timed or not, include those on the perfect crystal, and any on an element, but not those behind its hull of competing phases."]}}